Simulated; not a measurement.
{"formula": "Li2TaNbO6", "space_group": "P4mm", "property": "vacancy", "of": {"defect": "Nb vacancy", "charge": 0}, "method": {"name": "r²SCAN supercell, relaxed in a fixed cell", "program": "dft", "known_error": "In 25 pure metals the vacancy's energy was 0.3 eV from the measured one on average and up to 1.1 eV off, and five vacancies other than O's in compounds with a gap were 0.2 to 1.1 eV too low; no alloy or metallic compound was checked, and of magnetic compounds only two oxides, whose O vacancies were 0.3 and 0.9 eV too high."}, "notes": ["Only the neutral defect was calculated, though in a crystal with a gap a charged one may cost less.", "The values leave out spin–orbit coupling.", "The remaining notes are on the crystal's structure and ground state.", "The gap in r²SCAN is typically 20 to 30% too narrow, by our tests."], "caution": "Some of these results are doubtful; see the notes after them.", "values": {"formation_energy_with_its_atom_put_in_its_element_eV": null, "element_as": null, "change_of_net_moment_muB": null}, "structure": {"cell": {"a": 5.526, "c": 4.07}, "sites": [["Li", "2c", 0.5, 0, 0], ["Ta", "1a", 0, 0, 0.2643], ["Nb", "1b", 0.5, 0.5, 0.2705], ["O", "1a", 0, 0, 0.7101], ["O", "1b", 0.5, 0.5, 0.7084], ["O", "4d", 0.25, 0.25, 0.1854]], "relaxed_in": "r²SCAN", "starting_structure": "a calculated one from the Alexandria database"}, "ground_state": {"method": "r²SCAN", "program": "dft", "energy_above_hull_meV_per_atom": 91, "magnetic_order": "none"}, "notes_on_the_results": {"notes": ["Those differ slightly, which adds to the error of any difference between the runs, and can by itself fail a check.", "Its energy isn't settled. Of the 35 atoms over 5.5 Å away, it moves 5 by more than the 0.5 Å that is allowed. The largest such move is Li's 1.12 Å, so the supercell may be too small for it, or the crystal unstable. The crystal itself has a lower form, into which the defect lets it relax. With the atom put back, the supercell of 80 atoms relaxes to 6 meV per atom under the crystal, or 0.49 eV in all. There Li has moved furthest, by 0.90 Å, and to within 0.1 Å the space group is P1. In a supercell of 80 atoms that repeats every 11.1 Å, the calculation gave 13.32 eV for the vacancy, against bcc Nb (space group Im-3m). The vacancy is set against the supercell relaxed without it, which lies 0.49 eV under the undistorted crystal. The cell's net moment changed by 1.00 μB. A lone vacancy's energy in this crystal may be very different, so nothing here counts as a value. A learned potential (PET-OMat) finds the crystal itself ready to distort, as DFT does, so DFT started from the undistorted crystal. There was no general search for other minima, and one may be lower. Nine further starting structures for DFT had a new bond or two between the vacancy's anions, or one anion moved into the empty site. One of the second kind gave the lowest form. Its lead over the other forms may include the crystal's own gain."]}, "run_times": {"this_property": ["The learned potential PET-OMat, relaxations of a supercell with a vacancy (79 atoms, 1 defect position): 2.4 min on 16 vCPUs (AMD EPYC).", "r²SCAN relaxation in a fixed cell, 20 runs (2×2×2 k-mesh): from 32 s (79 atoms, 13 steps) to 2.5 min (79 atoms, 38 steps) on 16 vCPUs (AMD EPYC), summing to 28 min.", "r²SCAN single point, 18 runs: from 21 s (79 atoms, 2×2×2 k-mesh, spin-polarised) to 66 s (79 atoms, 16 k-points, spin-polarised) on 16 vCPUs (AMD EPYC), summing to 10 min.", "r²SCAN single point, 2 runs (10 atoms): 5 s (64 k-points) and 6 s (128 k-points) on 4 vCPUs (AMD EPYC).", "r²SCAN single point, 3 runs (79 atoms, 2×2×2 k-mesh, spin-polarised): 72 to 89 s each on 16 vCPUs (AMD EPYC), summing to 4.1 min.", "r²SCAN relaxation in a fixed cell (79 atoms, 2×2×2 k-mesh, spin-polarised, 15 steps): 11 min on 16 vCPUs (AMD EPYC).", "Together these used 15 vCPU-hours.", "Its runs, timed or not, include those on the perfect crystal, but not any shared ones behind its element's energy."]}}